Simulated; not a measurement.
{"formula": "Cu2MgSiS4", "space_group": "Pmn2_1", "property": "infrared spectrum", "method": {"name": "r²SCAN, from the harmonic vibrations at Γ and the Born charges", "program": "dft", "known_error": "In our tests of r²SCAN on 200 measured infrared and Raman lines of 41 crystals, half of the frequencies were within 1.6% and nine in ten within 7%, soft ones worst, but no intensity was compared with a measurement."}, "notes": ["By symmetry, the optical modes are 10A2, seen in Raman spectra alone; and 13A1 + 9B1 + 13B2, seen in both Raman and infrared spectra.", "The lines are at their harmonic, transverse frequencies. Stability away from Γ wasn't calculated. Only some are described one by one, mostly the strongest. Intensities are areas, averaged over directions and for a mole of the formula as it's written. A relative one has the largest as 100, and is null where symmetry forbids the line. Brackets give the direction of the field that is absorbed. Only the main shares of the kinetic energy are given. A line with no motion named may still stretch bonds.", "The remaining notes are on the crystal's structure and ground state.", "r²SCAN puts Cu's and Ag's filled d levels too high, so such a compound's gap is typically 0.6 to 1.1 eV too narrow, and can close."], "caution": "Some of these results are doubtful; see the notes after them.", "structure": {"cell": {"a": 7.543, "b": 6.405, "c": 6.17}, "sites": [["Cu", "4b", 0.2479, 0.1767, 0], ["Mg", "2a", 0, 0.3438, 0.4894], ["Si", "2a", 0, 0.6782, 0.9919], ["S", "2a", 0, 0.3589, 0.8887], ["S", "2a", 0, 0.6953, 0.3389], ["S", "4b", 0.2284, 0.8381, 0.8691]], "relaxed_in": "r²SCAN", "starting_structure": "a measured one from the Crystallography Open Database"}, "values": {"infrared_active_lines": 35, "strongest_line_cm-1": 516, "its_intensity_km_per_mol": 545, "total_intensity_km_per_mol": 2485, "highest_polar_longitudinal_frequency_cm-1": 547, "lines": [{"frequency_cm-1": 62, "symmetry": "A2", "relative_intensity": null, "raman_active": true, "kinetic_energy": "Cu 78%, S 22%"}, {"frequency_cm-1": 216, "symmetry": "B1 (∥ a)", "relative_intensity": 11, "raman_active": true, "kinetic_energy": "S 57%, Cu 22%", "motion": "stretches Cu–S"}, {"frequency_cm-1": 295, "symmetry": "A1 (∥ c)", "relative_intensity": 18, "raman_active": true, "kinetic_energy": "S 84%", "motion": "stretches Cu–S"}, {"frequency_cm-1": 323, "symmetry": "B1 (∥ a)", "relative_intensity": 46, "raman_active": true, "kinetic_energy": "Mg 53%, S 47%"}, {"frequency_cm-1": 349, "symmetry": "A1 (∥ c)", "relative_intensity": 36, "raman_active": true, "kinetic_energy": "S 62%, Mg 36%"}, {"frequency_cm-1": 354, "symmetry": "B2 (∥ b)", "relative_intensity": 23, "raman_active": true, "kinetic_energy": "S 61%, Mg 37%"}, {"frequency_cm-1": 392, "symmetry": "B2 (∥ b)", "relative_intensity": 12, "raman_active": true, "kinetic_energy": "S 88%"}, {"frequency_cm-1": 493, "symmetry": "B1 (∥ a)", "relative_intensity": 78, "raman_active": true, "kinetic_energy": "Si 60%, S 40%", "motion": "stretches Si–S"}, {"frequency_cm-1": 496, "symmetry": "A1 (∥ c)", "relative_intensity": 94, "raman_active": true, "kinetic_energy": "Si 59%, S 41%", "motion": "stretches Si–S"}, {"frequency_cm-1": 516, "symmetry": "B2 (∥ b)", "relative_intensity": 100, "raman_active": true, "kinetic_energy": "Si 62%, S 38%", "motion": "stretches Si–S"}], "all_absorbing_lines_cm-1": [78, 84, 90, 99, 103, 106, 118, 133, 140, 149, 152, 189, 198, 216, 224, 231, 266, 269, 274, 278, 295, 306, 311, 323, 338, 349, 354, 354, 387, 392, 493, 496, 499, 513, 516], "their_relative_intensities": [0, 0, 1, 0, 0, 0, 0, 0, 0, 0, 1, 0, 6, 11, 10, 0, 0, 1, 6, 2, 18, 0, 3, 46, 3, 36, 0, 23, 0, 12, 78, 94, 2, 2, 100]}, "ground_state": {"method": "r²SCAN", "program": "dft", "energy_above_hull_meV_per_atom": 2, "magnetic_order": "none"}, "notes_on_the_results": {"notes": ["The second strongest line, at 496 cm⁻¹, is 94% as strong as the strongest, so a small error could make them change places.", "The Born charges, as means over directions and each element's atoms, are 0.61 for Cu, 2.15 for Mg, 2.89 for Si and −1.57 for S."]}, "run_times": {"this_property": ["r²SCAN DFPT Γ-point phonons, permittivity and Born charges with their ground state (16 atoms, 54 k-points, 360-point k-mesh for the field's response in a reduced basis): 7.5 min on 16 vCPUs (AMD EPYC)."]}}